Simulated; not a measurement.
{"material": "amorphous SiO₂/largely crystalline HfO₂ with an oxide layer of 75% Zr and 25% Pb", "family": "dipole layers between amorphous silica and largely crystalline hafnia", "design": {"dopant": "Zr", "codopant": "Pb", "share": 25}, "added_cations_1e14_per_cm2": {"Pb": 1.81, "Zr": 5.44}, "method": "Learned potentials made this structure. NEP89 quenched the two films, and PET-MAD relaxed them, and then, with every mass set to 25 u, melted the middle of the stack at 5000 K, held it at 3200 K for 4.5 ps, cooled it to 1400 K in 9 ps and then to 100 K, and relaxed it. r²SCAN at 500 eV (PAW, Γ point, dipole correction) then relaxed it for up to 12 steps, towards 0.12 eV/Å. Atoms tagged 0 stayed where the potentials put them, and those tagged 2 moved as one body. The undoped stacks' and crystalline oxides' values were calculated beforehand in the DFT code, with the same PAW files. A threshold shift is the vacuum step of a blank, which is the same stack with a layer of HfO₂, less this stack's.", "check_against_measurements": "This method missed its check: for six elements, differences between mean shifts were 0.32 V off, where 0.25 was allowed and predicting no change gives 0.44. That supports a large change's direction, and not its size. The other quantities are unchecked. No measured shift was compared for Pb. No measured shift was compared for Zr.", "limits": "There is no silicon channel, gate metal or fixed charge, and the layer was put at the interface by hand. The potentials have no explicit long-range electrostatics. PET-MAD's energies favour large dipoles more than r²SCAN's do, so it probably exaggerates differences between layers. The slab's free faces can set its gap. The melt's height is fixed by an assumed volume for each oxide, which the added thickness mostly repeats.", "note": "This is one small glass. Its step scatters from glass to glass by 0.6 to 1.2 V, depending on the layer, so only the mean of many is a prediction. A state's shares are as the DFT code divides it among the atoms, and another division would give other shares.", "zero_of_the_shifts": "The blank only adds HfO₂ to HfO₂, which should shift nothing, yet its vacuum step lies 0.26 ± 0.05 V from that of the stack with no layer, for an unknown cause. So the zero of these shifts is unsure by about that much, and those from the blank were mostly more negative than the measured ones. This layer's mean shift is negative from the blank and positive from the stack with no layer, so the calculation doesn't show which way it moves a threshold.", "threshold_shift_of_all_cells_V": {"mean": -0.246, "standard_error": 0.059, "cells": 128, "mean_from_the_stack_with_no_layer": 0.019}, "r2SCAN": {"vacuum_step_hafnia_less_silica_eV": -0.785, "slab_gap_eV": 3.82, "highest_filled_state_shares": {"O": 0.95, "Si": 0.0, "Hf": 0.05, "Pb": 0.0, "Zr": 0.0}, "lowest_empty_state_shares": {"O": 0.36, "Si": 0.02, "Hf": 0.0, "Pb": 0.57, "Zr": 0.04}, "threshold_shift_V": -0.855, "largest_force_left_eV_per_angstrom": 0.109, "dopants": {"Pb": {"effective_coordination_number": 3.13, "oxygen_bond_angstrom": 2.355, "share_of_its_oxygens_on_Si": 0.14, "share_of_its_oxygens_on_Hf": 0.43}, "Zr": {"effective_coordination_number": 5.01, "oxygen_bond_angstrom": 2.052, "share_of_its_oxygens_on_Si": 0.35, "share_of_its_oxygens_on_Hf": 0.48}}, "Si_O_Si_bridges": 44, "oxygens_on_one_Si": 8, "O_O_bonds": 0}, "HSE06_on_that_structure": {"vacuum_step_hafnia_less_silica_eV": -0.869, "slab_gap_eV": 4.873}, "structure_from_the_learned_potentials": {"cell_angstrom": [10.5, 10.5, 29.0], "elements": "O O Si O Si O Si O O O O Si O Si O O Si O O O O O O Si O O O O Si O O O Si Si Si O O Si O O Si O Si O O Si Si O O Si O Si Si O Si Si O O O O O O O O O O O Si O O Si Si O O Hf Hf O O O Hf Hf O O O O Hf Hf O Hf O Hf Hf O O O O O O O Hf Hf O O O O O O O O O Hf Hf O O O Hf Hf O O Hf O Hf O O O O Hf O Hf Hf O Hf Hf O O O O O Hf O Hf O O O O Pb O O Zr O O Zr Zr Pb O O O Zr O O O O O Zr Zr O", "tags": "0000110011101101010100000011000010000101101100111010111101000110010010101112212211121221222121112122111121111221121212222122211122211222121212211111111111111111111111", "positions_angstrom": [[2.664, 7.051, 7.37], [5.564, 3.476, 7.842], [6.219, 0.589, 6.872], [2.446, 10.055, 8.782], [2.524, 2.833, 10.916], [8.618, 2.004, 10.375], [6.163, 3.412, 6.341], [1.375, 8.033, 5.338], [4.776, 6.73, 12.217], [6.556, 6.565, 9.966], [9.757, 8.314, 12.116], [8.824, 4.387, 7.159], [2.771, 0.767, 14.591], [6.432, 9.989, 11.621], [7.292, 1.156, 7.984], [0.368, 5.954, 11.357], [5.41, 6.345, 5.848], [4.001, 7.077, 9.734], [6.736, 7.254, 5.539], [9.771, 10.464, 9.278], [0.376, 8.959, 7.589], [8.032, 5.595, 7.839], [9.531, 3.603, 8.4], [0.558, 3.048, 8.422], [3.46, 4.846, 8.42], [6.916, 9.828, 6.137], [2.653, 1.399, 11.626], [7.243, 10.411, 10.284], [0.179, 8.973, 5.991], [4.008, 6.889, 5.154], [3.392, 2.081, 8.442], [5.607, 4.732, 5.524], [0.533, 4.597, 12.274], [7.649, 8.38, 6.329], [3.836, 6.4, 8.298], [9.908, 4.815, 6.019], [5.872, 1.86, 5.875], [9.156, 9.598, 12.919], [5.21, 6.528, 7.446], [0.818, 8.417, 10.09], [8.969, 2.054, 11.989], [7.77, 8.082, 7.94], [5.27, 7.249, 10.726], [9.094, 7.001, 9.875], [9.162, 8.438, 5.692], [3.307, 0.58, 7.82], [7.821, 6.796, 8.927], [5.63, 7.271, 16.544], [0.527, 5.099, 13.796], [0.934, 4.253, 5.913], [2.065, 3.977, 12.022], [4.21, 3.451, 8.706], [8.274, 0.755, 9.369], [4.328, 8.679, 14.29], [0.741, 9.614, 8.99], [3.725, 7.558, 13.248], [0.987, 2.714, 5.292], [4.01, 3.366, 10.37], [1.383, 4.032, 7.443], [1.86, 5.415, 5.28], [4.829, 0.07, 7.568], [1.272, 2.934, 9.854], [5.3, 0.389, 12.344], [2.594, 0.757, 6.365], [7.766, 3.491, 6.36], [9.977, 3.364, 12.097], [0.278, 0.039, 5.484], [2.464, 6.873, 5.75], [5.561, 8.78, 11.002], [0.528, 1.597, 7.673], [10.29, 7.417, 10.877], [1.073, 1.298, 6.143], [8.988, 2.941, 15.144], [4.59, 10.459, 16.481], [8.835, 5.377, 19.756], [2.526, 8.8, 23.426], [1.055, 8.803, 22.032], [2.58, 8.327, 17.671], [9.026, 8.811, 21.825], [2.528, 1.798, 23.425], [8.974, 8.708, 19.644], [9.732, 0.06, 20.073], [10.289, 7.092, 20.108], [1.38, 0.051, 23.846], [9.52, 9.293, 14.484], [2.527, 5.296, 23.423], [10.443, 3.549, 22.31], [2.464, 3.502, 19.824], [7.78, 5.301, 23.41], [3.825, 7.048, 23.795], [5.19, 7.05, 22.32], [3.565, 1.707, 19.669], [3.824, 0.049, 23.8], [7.737, 3.667, 19.968], [2.431, 7.058, 19.897], [7.036, 3.364, 16.63], [9.026, 1.8, 21.828], [7.684, 2.14, 12.952], [1.058, 5.298, 22.027], [5.188, 0.05, 22.322], [3.588, 5.275, 19.716], [5.232, 2.4, 14.824], [7.197, 1.505, 18.902], [4.954, 7.011, 20.17], [3.772, 8.804, 21.839], [2.203, 2.118, 17.55], [2.225, 5.31, 17.944], [9.802, 2.405, 17.945], [7.435, 9.055, 18.412], [6.302, 8.801, 22.026], [5.191, 3.549, 22.319], [1.012, 3.612, 18.387], [10.287, 3.574, 20.169], [6.304, 1.798, 22.033], [9.992, 8.353, 17.843], [10.445, 7.05, 22.308], [3.5, 8.903, 19.715], [9.077, 7.053, 23.778], [6.634, 0.048, 23.844], [7.779, 8.801, 23.411], [9.03, 5.302, 21.824], [6.184, 7.032, 18.497], [1.38, 3.55, 23.846], [9.075, 0.053, 23.788], [3.776, 1.797, 21.839], [4.96, 0.132, 20.132], [4.162, 8.518, 16.366], [10.128, 5.322, 18.171], [7.782, 1.799, 23.415], [10.442, 0.053, 22.312], [3.824, 3.546, 23.795], [6.165, 0.096, 17.92], [8.942, 1.93, 19.72], [6.304, 5.301, 22.025], [6.635, 3.554, 23.84], [1.382, 7.047, 23.841], [7.547, 5.343, 18.096], [9.075, 3.552, 23.781], [1.122, 7.026, 18.336], [3.776, 5.296, 21.839], [6.264, 3.556, 18.56], [1.058, 1.801, 22.03], [6.636, 7.052, 23.839], [4.953, 3.491, 20.212], [4.829, 2.015, 17.983], [0.122, 1.581, 15.92], [8.67, 6.218, 15.635], [3.044, 3.719, 15.214], [9.631, 7.87, 15.901], [0.89, 6.992, 16.096], [7.533, 9.557, 12.742], [1.717, 5.233, 15.335], [7.183, 1.985, 15.004], [4.405, 4.155, 13.481], [4.972, 8.835, 18.335], [7.25, 0.458, 16.23], [7.717, 7.058, 19.951], [3.673, 1.838, 16.069], [3.155, 6.345, 14.177], [0.508, 3.923, 16.301], [2.432, 0.059, 19.653], [2.787, 8.596, 12.407], [9.696, 0.588, 12.439], [8.841, 4.44, 16.538], [3.412, 10.487, 12.885], [5.032, 5.23, 18.332]]}, "structure_after_r2SCAN": {"cell_angstrom": [10.5, 10.5, 29.0], "elements": "O O Si O Si O Si O O O O Si O Si O O Si O O O O O O Si O O O O Si O O O Si Si Si O O Si O O Si O Si O O Si Si O O Si O Si Si O Si Si O O O O O O O O O O O Si O O Si Si O O Hf Hf O O O Hf Hf O O O O Hf Hf O Hf O Hf Hf O O O O O O O Hf Hf O O O O O O O O O Hf Hf O O O Hf Hf O O Hf O Hf O O O O Hf O Hf Hf O Hf Hf O O O O O Hf O Hf O O O O Pb O O Zr O O Zr Zr Pb O O O Zr O O O O O Zr Zr O", "tags": "0000110011101101010100000011000010000101101100111010111101000110010010101112212211121221222121112122111121111221121212222122211122211222121212211111111111111111111111", "positions_angstrom": [[2.664, 7.051, 7.37], [5.564, 3.476, 7.842], [6.219, 0.589, 6.872], [2.446, 10.055, 8.782], [2.556, 2.872, 10.885], [8.7, 2.078, 10.253], [6.163, 3.412, 6.341], [1.375, 8.033, 5.338], [4.914, 6.81, 12.141], [6.611, 6.597, 9.945], [9.75, 8.382, 12.012], [8.824, 4.387, 7.159], [2.957, 0.875, 14.491], [6.499, 10.08, 11.557], [7.292, 1.156, 7.984], [0.457, 6.019, 11.308], [5.41, 6.345, 5.848], [4.047, 7.124, 9.704], [6.736, 7.254, 5.539], [9.82, 10.481, 9.256], [0.376, 8.959, 7.589], [8.032, 5.595, 7.839], [9.531, 3.603, 8.4], [0.558, 3.048, 8.422], [3.46, 4.846, 8.42], [6.916, 9.828, 6.137], [2.662, 1.432, 11.566], [7.346, 10.442, 10.24], [0.179, 8.973, 5.991], [4.008, 6.889, 5.154], [3.392, 2.081, 8.442], [5.607, 4.732, 5.524], [0.654, 4.684, 12.238], [7.649, 8.38, 6.329], [3.836, 6.4, 8.298], [9.908, 4.815, 6.019], [5.872, 1.86, 5.875], [9.23, 9.721, 12.782], [5.21, 6.528, 7.446], [0.879, 8.433, 10.062], [9.087, 2.162, 11.85], [7.77, 8.082, 7.94], [5.342, 7.333, 10.653], [9.168, 6.989, 9.82], [9.162, 8.438, 5.692], [3.307, 0.58, 7.82], [7.869, 6.801, 8.914], [6.026, 7.559, 16.287], [0.747, 5.238, 13.733], [0.934, 4.253, 5.913], [2.163, 4.047, 11.958], [4.21, 3.451, 8.706], [8.34, 0.789, 9.315], [4.597, 8.881, 14.059], [0.767, 9.627, 8.976], [3.915, 7.686, 13.155], [0.987, 2.714, 5.292], [4.063, 3.368, 10.354], [1.383, 4.032, 7.443], [1.86, 5.415, 5.28], [4.829, 0.07, 7.568], [1.297, 2.952, 9.834], [5.371, 0.54, 12.186], [2.594, 0.757, 6.365], [7.766, 3.491, 6.36], [10.087, 3.467, 12.01], [0.278, 0.039, 5.484], [2.464, 6.873, 5.75], [5.623, 8.869, 10.928], [0.528, 1.597, 7.673], [10.341, 7.447, 10.83], [1.073, 1.298, 6.143], [9.293, 3.075, 14.901], [4.922, 10.673, 16.255], [9.177, 5.63, 19.484], [2.886, 9.074, 23.149], [1.416, 9.077, 21.755], [2.89, 8.58, 17.417], [9.387, 9.085, 21.548], [2.888, 2.072, 23.148], [9.311, 8.974, 19.382], [10.061, 0.332, 19.79], [10.638, 7.357, 19.837], [1.74, 0.326, 23.569], [9.72, 9.501, 14.313], [2.887, 5.57, 23.146], [10.804, 3.824, 22.033], [2.796, 3.772, 19.576], [8.141, 5.576, 23.133], [4.185, 7.323, 23.518], [5.55, 7.325, 22.043], [3.872, 1.968, 19.414], [4.184, 0.323, 23.524], [8.056, 3.941, 19.726], [2.765, 7.291, 19.625], [7.334, 3.61, 16.364], [9.387, 2.075, 21.551], [7.789, 2.278, 12.779], [1.419, 5.573, 21.75], [5.548, 0.324, 22.045], [3.926, 5.532, 19.447], [5.482, 2.527, 14.629], [7.483, 1.788, 18.662], [5.299, 7.264, 19.909], [4.133, 9.078, 21.563], [2.484, 2.291, 17.388], [2.534, 5.536, 17.65], [10.056, 2.68, 17.706], [7.743, 9.333, 18.22], [6.662, 9.076, 21.749], [5.551, 3.824, 22.042], [1.325, 3.839, 18.156], [10.617, 3.831, 19.904], [6.665, 2.073, 21.756], [10.279, 8.565, 17.58], [10.806, 7.325, 22.031], [3.819, 9.138, 19.464], [9.438, 7.328, 23.501], [6.994, 0.322, 23.567], [8.14, 9.076, 23.134], [9.39, 5.577, 21.548], [6.536, 7.28, 18.245], [1.74, 3.825, 23.569], [9.436, 0.327, 23.511], [4.136, 2.071, 21.562], [5.307, 0.4, 19.828], [4.498, 8.734, 16.136], [10.464, 5.567, 17.893], [8.142, 2.074, 23.139], [10.802, 0.327, 22.036], [4.185, 3.82, 23.518], [6.451, 0.332, 17.738], [9.226, 2.19, 19.473], [6.665, 5.576, 21.748], [6.995, 3.828, 23.564], [1.743, 7.322, 23.564], [7.878, 5.573, 17.838], [9.435, 3.826, 23.504], [1.439, 7.27, 18.067], [4.136, 5.571, 21.562], [6.59, 3.817, 18.304], [1.418, 2.076, 21.754], [6.996, 7.326, 23.562], [5.286, 3.766, 19.936], [5.12, 2.276, 17.727], [0.359, 1.672, 15.776], [8.971, 6.376, 15.371], [3.328, 3.859, 15.015], [9.907, 8.029, 15.659], [1.184, 7.207, 15.857], [7.596, 9.686, 12.698], [2.036, 5.398, 15.222], [7.451, 2.166, 14.836], [4.725, 4.229, 13.3], [5.283, 9.046, 18.094], [7.588, 0.675, 16.069], [8.069, 7.312, 19.679], [3.928, 2.01, 15.891], [3.453, 6.534, 14.187], [0.813, 4.041, 16.094], [2.768, 0.302, 19.44], [2.878, 8.648, 12.35], [9.784, 0.682, 12.255], [9.171, 4.608, 16.272], [3.521, 10.562, 12.784], [5.349, 5.501, 18.047]]}, "run_times": ["melt and quench of 2 cells with the learned potential PET-MAD, 64 runs (166 atoms): 2,293 to 5,320 s each on 4 vCPUs (AMD EPYC, Intel Xeon).", "r²SCAN relaxation, 128 runs (166 atoms): 128 to 1,080 s each on 16 vCPUs (AMD EPYC, Intel Xeon).", "HSE06 single point, 4 runs (166 atoms): 468 to 737 s each on 16 vCPUs (AMD EPYC, Intel Xeon)."]}